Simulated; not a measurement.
{"formula": "Ag2HfS3", "space_group": "C2/m", "property": "refractive index and optical absorption", "method": {"name": "r²SCAN by independent particles, moved to HSE06's gap, without excitons, local fields, phonons or spin–orbit coupling", "program": "dft", "known_error": "In our tests on 54 crystals with direct gaps over 1.2 eV, it missed the refractive index measured below the gap by 3% on average, while Abbe numbers were about a quarter too high, and absorption near the edge was often only half the measured."}, "notes": ["The onsets share the error of HSE06's gap. In our tests on nine compounds of Cu with an early transition metal, HSE06 was usually too wide, by 0.3 eV on average, and in two such oxides of Ag it was within 0.25.", "Coordinates of k are in the reciprocal axes of the conventional cell.", "The remaining notes are on the crystal's structure and ground state.", "r²SCAN puts Cu's and Ag's filled d levels too high, so such a compound's gap is typically 0.6 to 1.1 eV too narrow, and can close."], "caution": "Some of these results are doubtful; see the notes after them.", "values": {"refractive_index_at_long_wavelengths": 2.85, "electronic_permittivity": 8.14, "refractive_index_at_589_nm": 3.23, "refractive_index_at_589_nm_by_polarisation": {"nearly perpendicular to the ab plane": 3.19, "along b": 3.23, "at 9° from a": 3.26}, "birefringence_at_long_wavelengths": 0.041, "birefringence_at_589_nm": 0.074, "abbe_number": null, "onset_of_direct_absorption_at_1_per_μm_eV": 2.27, "onset_above_band_gap_eV": 0.21, "onset_of_direct_absorption_at_10_per_μm_eV": 2.66, "direct_absorption_at_589_nm_per_μm": 0.041, "efficiency_of_an_ideal_solar_cell_0.5_μm_thick_by_direct_absorption_percent": 15.9}, "structure": {"cell": {"a": 6.581, "b": 11.407, "c": 6.738, "beta": 109.05}, "sites": [["Ag", "2a", 0, 0, 0], ["Ag", "2d", 0, 0.5, 0.5], ["Ag", "4g", 0, 0.3459, 0], ["Hf", "4h", 0, 0.1697, 0.5], ["S", "4i", 0.2122, 0, 0.7308], ["S", "8j", 0.2417, 0.1819, 0.2705]], "relaxed_in": "r²SCAN", "starting_structure": "a calculated one from the Alexandria database"}, "ground_state": {"method": "r²SCAN", "program": "dft", "energy_above_hull_meV_per_atom": 58, "magnetic_order": "none"}, "notes_on_the_results": {"notes": ["Every transition is moved up by 0.62 eV, which makes the least direct gap 2.06 eV, as in HSE06. That is also its band gap.", "The transition across r²SCAN's least direct gap, at the zone-boundary point k = (0, 1, 0), is forbidden or nearly so: its Kane energy 2|p|²/m is under 0.01 eV. The first transition at that point whose mean Kane energy is 1 eV or more lies 1.26 eV higher.", "Some polarisation reaches 1 per μm at 2.24 eV, and at 2.33 eV all of them do, a spread of 0.09 eV. The first polarisation lies at 30° from c and the last at 42° from a, 83° apart.", "Up to 9 eV, the mean ε₂, smoothed by 0.1 eV, has peaks of 9.0 at 3.9 eV and 10 at 6.0 eV.", "Light of 589 nm lies above the direct gap, so the index there is the real part of a complex one, which we haven't tested and which can change fast with the wavelength. The mean index rises by 0.4069 from 656 to 486 nm, for an Abbe number of 5.5, which doesn't count, since the crystal absorbs at or near those wavelengths.", "Sunlight (AM1.5G) offers 13.4 mA/cm² above the band gap of 2.06 eV, of which a film 500 nm thick on a mirror, with no reflection at its front, absorbs 9.8. With only the radiative loss of a perfect absorber with that gap, a film's efficiency would be 15.9%.", "The remaining notes are on the crystal's structure and ground state.", "Another structure of this formula, a measured one (COD 1509813) in space group Cmce, lies 51 meV per atom below the crystal."]}, "run_times": {"this_property": ["HSE06 single point with band energies (12 atoms, 4×4×4 k-mesh, bands at 6 k-points): 38 s on 16 vCPUs (AMD EPYC).", "r²SCAN single point with independent-particle optics (12 atoms, 80 k-points, 139 bands, k·p interpolation between the k-points): 73 s on 4 vCPUs (AMD EPYC).", "r²SCAN single point with independent-particle optics (12 atoms, 80 k-points, 1 k-point for the optics, 28 empty bands): 22 s on 4 vCPUs (AMD EPYC).", "Together these used 16 vCPU-minutes."]}}